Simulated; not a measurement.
{"formula": "Li3MnAl2O6", "space_group": "P-1", "property": "orbital make-up of the electronic states", "method": {"name": "r²SCAN+U (U = 1.7 eV on Mn), with Löwdin's projections of the states", "program": "our DFT code", "known_error": "In our tests on eleven compounds of Cr to Ni, VASP's U, which acts on other orbitals than our DFT code's, gave the d states 1 to 9 points more of the valence edge, in one made the lowest empty state another band's, and moved the d states' centre up by up to 0.4 eV and the anion's p down by up to 0.6 in the five where those were compared, while another choice of orbitals often changes a share by 10 to 60% of itself."}, "notes": ["Our DFT code projects the states on free atoms' orbitals, made orthogonal by Löwdin's method, and our own script averages over energy, so counts and shares are approximate.", "A shell's centre is the mean energy of the middle 80% of its filled states, over all its element's atoms, and its marks are the means around their 10% and 90% points. Its count includes its share of the bonds, so a formally empty shell has one too.", "What a shell has below the lowest energy that is counted, as in the 2s bands of N, O and F, is left out, so its count can be short.", "Energies are from the valence-band top, and states are counted down to −12 eV. A shell may have gaps between its marks, so its centre is a mean and needn't be a level. Weight in a distant band can pull a mark far out, and the centre too.", "The U lowers the filled states of the shell that it acts on and raises the empty ones, so these figures depend on its size.", "The shares of the highest filled and the lowest empty state are means over any states that are degenerate with them. Those within 0.3 eV can differ, since a flatter band nearby can outweigh that state.", "The rest of the states lies in shells that aren't named, such as most elements' outer s, or in no orbital, as between the atoms. Most metals' empty p shells aren't projected on, so their neighbours' counts and shares take in part of that weight.", "The remaining notes are on the crystal's structure and ground state.", "In our tests on oxides, the gap in r²SCAN with a U missed measured ones by 0.5 eV on average, and was about as often too wide as too narrow.", "r²SCAN+U can choose the wrong magnetic order, or give one to a crystal that really has none."], "caution": "The crystal's structure or ground state is in some doubt; see the notes after the results.", "structure": {"cell": {"a": 5.219, "b": 5.837, "c": 7.722, "alpha": 89.78, "beta": 79.71, "gamma": 89.33}, "sites": [["Li", "2i", 0.0038, 0.1591, 0.2564], ["Li", "2i", 0.1626, 0.6658, 0.4182], ["Li", "2i", 0.3292, 0.8464, 0.0984], ["Mn", "2i", 0.4965, 0.3299, 0.2406], ["Al", "2i", 0.1598, 0.3237, 0.9181], ["Al", "2i", 0.3289, 0.1669, 0.5858], ["O", "2i", 0.0258, 0.1774, 0.7526], ["O", "2i", 0.1713, 0.638, 0.9221], ["O", "2i", 0.1995, 0.3209, 0.4167], ["O", "2i", 0.3197, 0.1819, 0.073], ["O", "2i", 0.3462, 0.8543, 0.5798], ["O", "2i", 0.4755, 0.3291, 0.7417]], "relaxed_in": "r²SCAN+U (U = 1.7 eV on Mn)", "starting_structure": "a calculated one from the Materials Project"}, "values": {"filled_shells": {"Mn 3d": {"electrons_per_atom": 4.9, "centre_eV": -3.11, "lower_mark_eV": -5.4, "upper_mark_eV": -0.4}, "Al 3p": {"electrons_per_atom": 0.7, "centre_eV": -4.0, "lower_mark_eV": -5.3, "upper_mark_eV": -1.9}, "O 2p": {"electrons_per_atom": 5.2, "centre_eV": -2.83, "lower_mark_eV": -5.2, "upper_mark_eV": -1.0}}, "shares_within_0.3_eV_of_the_valence_band_top_percent": {"O 2p": 61, "Mn 3d": 35, "Al 3p": 1, "the rest": 3}, "shares_within_0.3_eV_of_the_conduction_band_bottom_percent": {"Mn 3d": 54, "O 2p": 37, "Al 3p": 2, "the rest": 8}, "shares_of_the_highest_filled_state_percent": {"O 2p": 65, "Mn 3d": 32, "the rest": 3}, "shares_of_the_lowest_empty_state_percent": {"Mn 3d": 56, "O 2p": 32, "Al 3p": 3, "the rest": 8}, "other_spins_edge_below_the_valence_band_top_eV": 0.61, "other_spins_edge_above_the_conduction_band_bottom_eV": 1.97, "top_and_bottom_have_opposite_spins": false}, "ground_state": {"method": "r²SCAN+U", "program": "our DFT code", "energy_above_hull_meV_per_atom": 55, "magnetic_order": "ferromagnetic", "kind_of_order_is_decided_in_this_method": false}, "notes_on_the_results": {"notes": ["The remaining notes are on the crystal's structure and ground state.", "The magnetic order is undecided, since the lowest states are too close to rank with confidence.", "The gap depends on the order: in r²SCAN+U and on the same k-points, another state, with opposed spins and no net moment, has a gap that is 0.15 eV wider.", "The electrons with a U may settle in several states, and this is the lowest that a search found in this cell."]}, "run_times": {"this_property": ["Our DFT code, r²SCAN+U single point with density of states (24 atoms, 100 k-points, 880-point k-mesh for the density of states, spin-polarised): 4.2 min on 16 vCPUs (Intel Xeon)."]}}